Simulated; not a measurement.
{"formula": "La3ZnAlS7", "space_group": "P6_3", "property": "band gap", "method": {"name": "HSE06, without phonons or spin–orbit coupling, but for the values that name the coupling", "program": "dft", "known_error": "In our tests on 150 semiconductors to which it gave 1 to 4 eV, HSE06 missed the measured gap by 0.3 eV on average, and was up to about 1 eV too narrow in ionic ones."}, "notes": ["HSE06's band edges were sought on its k-mesh, at points where the ground state's bands lie at or near their edges, and where its own levels pointed to a narrower gap. So a place that symmetry doesn't fix is usually taken from those bands, and is only rough.", "In our tests on 16 gaps under 4 eV, HSE06 with the coupling was 0.2 eV narrower than measured on average, and it can be 1 eV narrower in an ionic crystal.", "Coordinates of k are in the reciprocal axes of the conventional cell."], "caution": "The crystal's structure or ground state is in some doubt; see the notes after the results.", "structure": {"cell": {"a": 10.277, "c": 6.118}, "sites": [["La", "6c", 0.1377, 0.3752, 0], ["Zn", "2a", 0, 0, 0.0635], ["Al", "2b", "1/3", "2/3", 0.4189], ["S", "2b", "1/3", "2/3", 0.7827], ["S", "6c", 0.0927, 0.2486, 0.5334], ["S", "6c", 0.1037, 0.5831, 0.2723]], "relaxed_in": "r²SCAN", "starting_structure": "a calculated one from the Materials Project"}, "values": {"band_gap_eV": 3.31, "gap_type": "indirect", "valence_top_at": "near k = (0, 0, 0.05)", "conduction_bottom_at": "K", "least_direct_gap_eV": 3.52, "least_direct_gap_at": "near k = (0, 0, 0.19)", "band_gap_with_spin_orbit_eV": 3.26}, "ground_state": {"method": "r²SCAN", "program": "dft", "energy_above_hull_meV_per_atom": 7, "band_gap_eV": 2.72, "magnetic_order": "none"}, "notes_on_the_results": {"notes": ["The gap with spin–orbit coupling is HSE06's, less the 0.05 eV that the coupling takes from the gap in r²SCAN on this structure.", "The remaining notes are on the crystal's structure and ground state.", "The crystal's relaxation moved far from the starting structure."]}, "run_times": {"this_property": ["HSE06 single point with band energies (24 atoms, 36 k-points, bands at 4 k-points): 46 s on 32 vCPUs (AMD EPYC).", "r²SCAN+SOC single point with band energies (24 atoms, 36 k-points, with a search for the band edges over many further k-points): 1.8 min on 16 vCPUs (AMD EPYC).", "Together these used 53 vCPU-minutes.", "Of these, the runs added for a study of the band edges with spin–orbit coupling (methods run: r²SCAN+SOC) used 29 vCPU-minutes.", "A calculation may also rest on runs that weren't added for it."]}}